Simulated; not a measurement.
{"formula": "MgPd12Au3", "space_group": "P4/mmm", "property": "orbital make-up of the electronic states", "method": {"name": "r²SCAN, with Löwdin's projections of the states", "program": "our DFT code", "known_error": "In our tests on 61 crystals, our DFT code and VASP agreed within 0.05 eV on a centre and 1 point on a share nine times in ten, but another choice of orbitals often changes a share by 10 to 60% of itself, and typically moves a centre by 0.1 eV, or by 0.3 for an early metal's d and 0.7 for a metal's p."}, "notes": ["Our DFT code projects the states on free atoms' orbitals, made orthogonal by Löwdin's method, and our own script averages over energy, so counts and shares are approximate.", "The values leave out spin–orbit coupling.", "The remaining notes are on the crystal's structure and ground state.", "r²SCAN can give a metal moments that are too large, or that the real one lacks, and can choose the wrong order."], "caution": "Some of these results are doubtful; see the notes after them.", "structure": {"cell": {"a": 3.95, "c": 15.832}, "sites": [["Mg", "1a", 0, 0, 0], ["Pd", "1c", 0.5, 0.5, 0], ["Pd", "1d", 0.5, 0.5, 0.5], ["Pd", "2h", 0.5, 0.5, 0.248], ["Pd", "4i", 0, 0.5, 0.1221], ["Pd", "4i", 0, 0.5, 0.3743], ["Au", "1b", 0, 0, 0.5], ["Au", "2g", 0, 0, 0.2484]], "relaxed_in": "r²SCAN", "starting_structure": "a calculated one from the Alexandria database"}, "values": {"filled_shells": null, "shares_at_the_fermi_level_percent": null}, "ground_state": {"method": "r²SCAN", "program": "our DFT code", "energy_above_hull_meV_per_atom": 10, "magnetic_order": "ferromagnetic"}, "notes_on_the_results": {"notes": ["A run for this analysis departs from the ground state's: a moment differs by 0.16 μB. So one of the two isn't converged, or they are in different states. For that reason its figures, which follow, don't count as the crystal's values. Filled states per atom, of the shells that this analysis covers, with their centre, and in brackets their mean energies around the 10% and the 90% mark: Pd 4d, 9.4 electrons at −2.34 eV (−4.61 to −0.53); Au 5d, 9.7 electrons at −4.01 eV (−5.33 to −1.20). Energies are from the Fermi level, and states are counted down to −12 eV. A shell may have gaps between its marks, and a little weight in a distant band can pull either one far out.", "A run for this analysis departs from the ground state's: a moment differs by 0.16 μB. So one of the two isn't converged, or they are in different states. For that reason its figures, which follow, don't count as the crystal's values. States at the Fermi level, per eV and per atom of each element: Pd 4d 1.254 and Au 5d 0.149. So the states there are 89% Pd 4d, 3% Au 5d and 9% in other orbitals. All the states, of both spins, per eV and atom: 1.060 at the Fermi level. Below it they average 1.276 over 0.3 eV and 1.782 over 1.5 eV, and above it 0.774 and 0.364. Within 1.5 eV of the Fermi level, and averaged over about 0.1 eV, that density is highest (2.11) at −1.35 eV. It is lowest (0.20) at +0.70 eV.", "The remaining notes are on the crystal's structure and ground state.", "Spin–orbit coupling takes the ground state's largest spin moment from 0.09 to 0.06 μB."]}, "run_times": {"this_property": ["Our DFT code, r²SCAN single point with density of states, 4 runs (16 atoms, 1,445-point k-mesh for the density of states, spin-polarised): from 2.0 min (243 k-points) to 5.9 min (784 k-points) on 16 vCPUs (Intel Xeon), summing to 16 min."]}}